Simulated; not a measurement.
{"formula": "Mg3CoO4", "space_group": "Cmmm", "property": "lattice thermal conductivity", "of": {"temperature_K": 600}, "method": {"name": "the phonons' Boltzmann equation with three-phonon, four-phonon and isotope scattering but none by spins, and wave-like tunnelling between branches, on forces from r²SCAN+U", "program": "The DFT code, phono3py 4.13 and FourPhonon 1.3, with our own scripts for the force constants", "known_error": "In our test of r²SCAN near 300 K on 44 crystals that are bonded in three dimensions, it lay typically 13% above single crystals' measured values and 50% above polycrystals', and one in ten was off by a factor of 2. None of those was a metal or a magnet, or held hydrogen."}, "notes": ["The conductivity is a mean over directions, for the perfect lattice as it is at 0 K, whether or not that survives to this temperature.", "The force constants were fitted to the forces in 68 randomly displaced supercells, with Born charges found by perturbation theory with PBEsol+U, on the crystal as relaxed in that, with a U of 3.32 eV on Co.", "The strongest bonds set the cubic forces' share, which says little of a loosely held atom.", "The carriers' medians are weighted by the heat that each mode carries, and that of the free path needn't be the product of the other two. These medians follow whichever modes still carry the heat, so more scattering can raise them.", "Branches are counted from the lowest at each wavevector.", "The phonons' mesh has 1,530 wavevectors, and a listed mode's share of the heat is that of all its equivalent wavevectors together. The modes nearest Γ also stand for the longer waves that the mesh misses, so their shares, and those of the lowest frequencies, depend on the mesh.", "Tunnelling between branches is in the conductivity, and is left out of the shares of the heat and of the medians.", "The crystal is taken as perfectly ordered, and any mixing of its elements on one kind of site, as in a solid solution, would usually lower the conductivity, and greatly if their masses differ widely.", "An element's sites are numbered in the order in which the structure lists them.", "The heat capacity and the diffusivity too are the vibrations' alone.", "Wavevectors q are in the reciprocal axes of the conventional cell.", "The remaining notes are on the crystal's structure and ground state.", "In our tests on oxides, the gap in r²SCAN with a U missed measured ones by 0.5 eV on average, and was about as often too wide as too narrow.", "r²SCAN+U can choose the wrong magnetic order, or give one to a crystal that really has none."], "values": {"conductivity_W_per_m_K": 13, "conductivity_by_axis_W_per_m_K": {"a": 13, "b": 12, "c": 14}, "isotopically_pure_conductivity_W_per_m_K": 13, "conductivity_in_100_nm_grains_W_per_m_K": 8.5, "conductivity_by_axis_within_one_100_nm_grain_W_per_m_K": {"a": 8.5, "b": 7.5, "c": 9.4}, "frequency_below_which_heat_is_carried_in_100_nm_grains_cm-1": {"50%": 187, "90%": 407}, "percent_of_heat_by_the_lowest_three_branches_in_100_nm_grains": 52, "lattice_thermal_diffusivity_mm2_per_s": 3.2, "isochoric_heat_capacity_MJ_per_m3_K": 4.1, "heat_carriers": {"median_free_path_nm": 28, "median_speed_km_per_s": 5.0, "median_lifetime_ps": 4.9, "percent_of_heat_capacity_that_carries_half_the_heat": 0.57}, "frequency_below_which_heat_is_carried_cm-1": {"50%": 109, "90%": 364}, "percent_of_heat_by_frequency_cm-1": {"0 to 50": 24, "50 to 100": 22, "100 to 150": 15, "150 to 200": 7, "200 to 250": 3, "250 to 300": 8, "300 to 350": 8, "350 to 400": 5, "400 to 450": 3, "over 450": 4}, "percent_of_heat_by_branch": {"1": 15, "2": 41, "3": 14, "4": 2, "5": 2, "6": 3, "7 to 24": 24}, "modes_that_carry_the_most_heat": [{"branch": 2, "at": "q = (0, 0, 1/17)", "equivalent_wavevectors": 2, "frequency_cm-1": 36, "speed_km_per_s": 5.4, "lifetime_ps": 180, "percent_of_heat": 5.5}, {"branch": 2, "at": "q = (0, 1/5, 0)", "equivalent_wavevectors": 2, "frequency_cm-1": 44, "speed_km_per_s": 5.5, "lifetime_ps": 100, "percent_of_heat": 4.0}, {"branch": 2, "at": "q = (1/9, 0, 0)", "equivalent_wavevectors": 2, "frequency_cm-1": 33, "speed_km_per_s": 5.4, "lifetime_ps": 140, "percent_of_heat": 3.9}, {"branch": 2, "at": "q = (1/9, 1/5, 1/17)", "equivalent_wavevectors": 8, "frequency_cm-1": 66, "speed_km_per_s": 5.4, "lifetime_ps": 38, "percent_of_heat": 3.8}, {"branch": 2, "at": "q = (1/9, 0, 1/17)", "equivalent_wavevectors": 4, "frequency_cm-1": 49, "speed_km_per_s": 5.3, "lifetime_ps": 72, "percent_of_heat": 3.6}, {"branch": 1, "at": "q = (0, 1/5, 0)", "equivalent_wavevectors": 2, "frequency_cm-1": 43, "speed_km_per_s": 5.4, "lifetime_ps": 93, "percent_of_heat": 3.5}, {"branch": 1, "at": "q = (1/9, 0, 1/17)", "equivalent_wavevectors": 4, "frequency_cm-1": 48, "speed_km_per_s": 5.2, "lifetime_ps": 62, "percent_of_heat": 3.1}, {"branch": 3, "at": "q = (1/9, 0, 0)", "equivalent_wavevectors": 2, "frequency_cm-1": 56, "speed_km_per_s": 8.8, "lifetime_ps": 20, "percent_of_heat": 1.5}], "heat_capacity_weighted_anharmonic_linewidth_percent_of_frequency": 2.6, "cubic_forces_at_classical_thermal_displacements_percent_of_harmonic": 19, "four_phonon_percent_of_heat_carrying_phonons_scattering": 14, "tunnelling_percent_of_conductivity": 7}, "structure": {"cell": {"a": 5.959, "b": 8.451, "c": 2.984}, "sites": [["Mg", "2a", 0, 0, 0], ["Mg", "4f", 0.25, 0.25, 0.5], ["Co", "2b", 0.5, 0, 0], ["O", "4h", 0.2455, 0, 0.5], ["O", "4i", 0, 0.2468, 0]], "relaxed_in": "r²SCAN+U (U = 2.3 eV on Co)", "starting_structure": "a calculated one from the Open Quantum Materials Database"}, "ground_state": {"method": "r²SCAN+U", "program": "dft", "energy_above_hull_meV_per_atom": 2, "magnetic_order": "antiferromagnetic"}, "notes_on_the_results": {"notes": ["The forces are those of the antiferromagnetic state that was calculated, at 0 K. Its spins or orbitals then have less symmetry than the crystal, so the fit averages the force constants over their domains, and misses the harmonic forces by 2.5%. Heat that the spins carry is left out, and so is their scattering of phonons. That scattering would lower the lattice's part, above all where the spins are disordered. In our test at 300 K, MnF₂, MnO and MnTe, and NiO and Fe₂O₃ with a U, came out at 0.7 to 1.4 times their measured conductivities, but Cr₂O₃ at 3.4 times.", "The conductivity would be 19% higher without four-phonon scattering, and unchanged in the relaxation-time approximation.", "Our own correction for the longest sound waves, which phono3py's mesh samples poorly, gives 13% of the conductivity.", "The grains' walls are taken to scatter every phonon. The conductivity in grains includes 0.96 W/(m K) of tunnelling, which was calculated again with the walls' scattering added to the modes' widths. The values by axis within one grain include tunnelling.", "Tunnelling isn't calculated again for the mean values without four-phonon scattering and with one isotope of each element, but is held at 0.95 W/(m K).", "By the fitted force constants, the lowest optical mode at Γ is 212 cm⁻¹, moving the atoms mostly along c, with 66% of its kinetic energy on Co and 26% on Mg (17% on Mg2); and the lowest mode of the waves that double the cell, at q = (1/2, 1/2, 0), is 148 cm⁻¹, moving the atoms mostly along c, with 76% of its kinetic energy on Co, 14% on O and 10% on Mg (10% on Mg2). A mode can be low because its atoms are heavy, so these shares needn't show which atom is held most loosely.", "A separate calculation of its harmonic spectrum, by frozen waves, found no imaginary mode at its own wavevectors."]}, "run_times": {"this_property": ["Drawing of randomly displaced supercells: 2 s on 4 vCPUs (AMD EPYC).", "r²SCAN+U single point, 72 runs (spin-polarised): from 9 s (48 atoms, 8 k-points) to 3.1 min (64 atoms, 2×2×2 k-mesh) on 16 vCPUs, summing to 52 min.", "PBEsol+U single point, 4 runs (16 atoms, spin-polarised): from 7 s to 10 s (both of those: 60 k-points) on 4 vCPUs (Intel Xeon), summing to 33 s.", "PBEsol+U search for the lowest filling of the orbitals, 2 runs (16 atoms, 20 k-points, spin-polarised, light settings): 6 to 25 s each on 4 vCPUs (Intel Xeon).", "PBEsol+U relaxation, 2 runs (16 atoms, spin-polarised): 11 s (270 k-points, 2 steps) and 13 s (60 k-points, 6 steps) on 16 vCPUs (Intel Xeon).", "PBEsol+U single point with band energies, 2 runs (16 atoms, 270 k-points, spin-polarised): 10 s (bands at 50 k-points) and 43 s (bands at 130 k-points) on 16 vCPUs (Intel Xeon).", "PBEsol+U DFPT permittivity and Born charges with their ground state (16 atoms, 120 k-points, further k-points of its own for the field's response, spin-polarised): 28 s on 16 vCPUs (AMD EPYC).", "phono3py and FourPhonon, phonon Boltzmann transport with three-phonon scattering and randomly sampled four-phonon processes, after a fit of force constants to given forces (8 atoms, 1,530 three-phonon q-points): 4.4 min on 16 vCPUs (Intel Xeon).", "Together these used 16 vCPU-hours."]}}